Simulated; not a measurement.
{"subject": "ZnO with Lu on 6.25% of the Zn sites (2.6×10²¹ cm⁻³)", "series": ["Dopants on 6.25% of the Zn sites of ZnO (2.6×10²¹ cm⁻³)", "Lu on Zn in ZnO"], "host": {"name": "ZnO", "space_group": "P6_3mc", "conventional_vectors_ang": {"a": [3.235, 0.0, 0.0], "b": [-1.618, 2.802, 0.0], "c": [0.0, 0.0, 5.212]}, "about": "Its lattice was relaxed beforehand in our DFT code, with r²SCAN.", "conduction_edge_at": "Γ", "valence_edge_at": "Γ"}, "cell": {"about": "One neutral dopant in a periodic cell with the undoped lattice, so the dopants form an ordered array, all of them substitutional, with no pairs, clusters or compensating defects. It doesn't show whether so much can be dissolved, or how much of it would be active in a real sample. In particular, one neutral dopant can't form a negative DX centre by taking another's electron.", "formula": "Zn15O16Lu", "nearest_dopants_apart_ang": 6.5, "vectors_ang": [[6.471, 0.0, 0.0], [3.235, 5.604, 0.0], [0.0, 0.0, 10.423]]}, "structure": {"method": "r²SCAN in VASP 6.6.1 (our patched build), on a k-mesh of 4×4×4, shifted off Γ, with our own optimiser. PBEsol first relaxed 6 starts with no symmetry in a cell of 72 atoms: the dopant on its site, with its neighbours moved out or in, with a bond broken in either of two ways, and shaken. r²SCAN then relaxed the lowest few there, each with the symmetry that it nearly had, and the best once more with no symmetry and a bond stretched. The lowest, and up to three others that might be lower at this concentration, were then relaxed in this cell. A form with less symmetry is taken only if it's lower by about 0.03 eV. In r²SCAN, a dopant whose valence differs from the replaced atom's began with a moment, and unless one is given lost it, or was lower without it. A hybrid's own relaxation, which wasn't run, might trap a carrier that this leaves free.", "site": "Zn site, beside 4 O", "point_group": "3m", "keeps_the_site's_symmetry": true, "dopant's_move_ang": 0.05, "bonds_ang": ["O 2.054", "O 2.054", "O 2.054", "O 2.073"], "the_replaced_atom's_bonds_ang": ["O 1.971", "O 1.971", "O 1.971", "O 1.978"], "atoms_near_the_dopant_ang": ["Lu 0.000 0.000 0.000", "O -1.692 -0.977 -0.637", "O 0.000 1.953 -0.637", "O 1.692 -0.977 -0.637", "O 0.000 0.000 2.073", "O 0.000 0.000 -3.087"]}, "lattice_strain": {"method": "r²SCAN in VASP 6.6.1 (our patched build): the doped cell's stress, less the undoped cell's and corrected for the plane waves' cutoff and the forces left on its atoms, over the host's stiffness. This is the strain that would free the cell, to first order, averaged over the dopant's orientations. It includes the free carriers' own effect. The bands below are at the undoped lattice, and the gap's further change is the undoped host's under this strain, in r²SCAN.", "known_error": "Against measured lattices, for 17 dopants in Si, Ge, diamond, GaAs, GaSb and two oxides, the median error in the strain over the dopants' density was 0.25 Å³, or 9%, with every sign right, which passed our check. In those oxides, Nb's in SrTiO₃ was 1% too large, and Sn's in In₂O₃ 37% too small. It has no layered host.", "mean_linear_strain_percent": 0.973, "by_axis_percent": {"across c": 1.203, "along c": 0.513}, "linear_strain_over_the_dopants'_density_ang3": 3.68, "gap's_further_change_eV": -0.035}, "bands": {"method": "Each method is a self-consistent run in VASP 6.6.1 (our patched build) on the structure above, with a Gaussian smearing of 0.08 eV and no spin–orbit coupling. Our own script unfolds its orbitals by projecting them on the host's Bloch states. A doped cell's band edge is where most of the weight of the host's edge state has gone, so the dopant's own states may lie in the gap beyond it. Where the dopant splits degenerate states, an edge or valley is the mean of those that fold onto one k-point of the cell. Changes are from the same cell with no dopant, and an edge's own shift is against the mean potential at the cores of the host's atoms beyond the dopant's neighbours. A share on an atom is that of the weight within all the atoms' spheres. Carriers count as free where over half of their orbital (or 35%, if that gives a whole number of them) lies on the host's few states nearest the edge, or nearly all on its nearest dozen, and the edge itself holds some. Two filled orbitals that share one such state evenly count as one. The plane waves reach 430 eV, with the PAW files Lu_3, O_GW and Zn_GW. The undoped host's Fermi surface for that many carriers comes from fine k-meshes of its primitive cell, in the same method, at 0 K, and gives the rigid bands' values. The unfolded band's shift and slope at one pair of k-points then give the values with the dopant, and those with the same carriers in a uniform background in its place. Those points lie away from the array's Bragg planes, on HSE06's surface for the nearest of 0.5, 1, 2 or 3 carriers in the cell. An ordered array also slows an orbital just by mixing in the host's states that it folds nearby, as a random alloy wouldn't. So the slope is divided by that which the same mixture of up to 14 of the nearest would have in the rigid bands. The Fermi level and the edges keep the array's repulsion between those states, except among nearly level ones, whose mean is taken. The optical mass is ne²/ε₀ωp², with ωp unscreened, so a measured plasma edge lies lower by about √ε∞. It has no enhancement by phonons. None of these functionals has the carriers' dynamical screening, which narrows a real doped crystal's gap, and only the hybrid has part of their exchange. The absorption edge is the lowest vertical transition that the carriers don't block, whether or not it's allowed, with no excitons or band tails. The band that holds no carriers is taken to shift as its edge does. The array folds host states near the conduction edge onto each other, and the dopant's self-consistent potential mixes them. The scattering potential is the root-mean-square matrix element between those that first become nearly level, about 1.05 eV from the edge and 0.60 Å⁻¹ apart, times the cell's volume. Where a second band is nearly level at the same wavevector, the mean includes the element with it too, which may be zero by symmetry. In the Born approximation the rate of scattering between them goes as its square. It isn't a mobility, and says nothing of scattering between other states. It's left out where the dopant mixes them strongly with further levels.", "known_error": "The masses missed our check against measured plasma energies: for 10 pairs of host and dopant, HSE06's median error was 32%, and the meta-GGAs' 19 to 34%. In HSE06, Mo in In₂O₃ got no mass, and counts as a miss. P in Ge was within 1%, Sn in In₂O₃ about 10% too light, C in GaAs 45% too heavy, and Nb in SrTiO₃ 65% too light. Two labs' masses for Al in ZnO themselves differ by a factor of 1.8. The rise of the absorption edge, or of the Fermi level over the valence edge, missed our check: for 10 donors in oxides and GaN, HSE06's was always above the measured one, by a median of 0.24 eV, or 82%, and the meta-GGAs' by 0.23 to 0.29 eV. It had the right order in 39 of the 41 pairs of one lab's samples that differ by over 0.05 eV. The gap's narrowing by carriers missed our check: for Si in β-Ga₂O₃ and Zn in GaAs, HSE06 gave only about 12% of that inferred from measurements, and the meta-GGAs about 5%. In our tests on F in ZnO and Al in Si, a cutoff of 620 eV with finer grids moved the meta-GGAs' change of gap, Fermi level and mass by at most 1%. For Al in 54 atoms of Si, a finer k-mesh moved HSE06's by 3%, 1% and under 1%. The array's shape matters. For 147 dopants in two shapes of cell, scaled to one concentration, r²SCAN's change of gap differed by a median of 0.012 eV (28% of it), and for one in ten by over 0.04 eV, or more than its own size. Between two shapes of cell, for 120 donors and acceptors in r²SCAN, the dopant's effect on the Fermi level differed by a median of 0.006 eV (2% of its depth), and for one in ten by over 0.04 eV (9%). Its effect on the mass differed by under 4% of the mass for nine in ten.", "HSE06, a screened hybrid": {"k_mesh": "3×3×3, through Γ", "spin": "It was run without spin.", "outcome": "Each dopant gives 1 free electron to the host's conduction band, or 2.6×10²¹ cm⁻³.", "undoped_gap_eV": 2.514, "gap_change_eV": -0.236, "conduction_edge": {"shift_eV": -0.265, "weight_kept_percent": 98, "on_the_dopant_percent": 4.2}, "valence_edge": {"shift_eV": -0.029, "weight_kept_percent": 78, "on_the_dopant_percent": 0.2, "split_between": [{"shift_eV": -0.616, "weight_percent": 8}, {"shift_eV": -0.029, "weight_percent": 77}]}, "free_electrons": {"with_the_dopant": {"fermi_level_above_the_conduction_edge_eV": 1.815, "fermi_level_above_the_valence_edge_eV": 4.093, "absorption_edge's_rise_eV": 1.814, "optical_mass_in_electron_masses": 0.532, "unscreened_plasma_energy_eV": 2.62}, "undoped_in_a_uniform_background": {"gap_change_eV": -0.273, "fermi_level_above_the_conduction_edge_eV": 1.854, "absorption_edge's_rise_eV": 1.816, "optical_mass_in_electron_masses": 0.53, "unscreened_plasma_energy_eV": 2.62}, "undoped_with_rigid_bands": {"fermi_level_above_the_conduction_edge_eV": 1.76, "absorption_edge's_rise_eV": 1.995, "optical_mass_in_electron_masses": 0.55, "optical_mass_by_axis": {"across c": 0.557, "along c": 0.537}, "unscreened_plasma_energy_eV": 2.57, "states_at_the_fermi_level_per_eV_cm3": 3.1e+21}}, "band_at_the_fermi_surface": {"slope_over_the_undoped_band's": 1.03, "with_only_the_seven_nearest_put_down_to_the_array": 1.03, "with_the_array's_own_slowing": 1.03, "weight_kept_percent": 97, "on_the_dopant_percent": 3.4, "mostly_in_its_shell": "s", "on_the_replaced_atom_when_undoped_percent": 2.7}, "scattering_potential_for_electrons_eV_ang3": 33.0}, "r²SCAN, a meta-GGA": {"k_mesh": "6×6×6, shifted off Γ", "spin": "It was run without spin.", "outcome": "Each dopant gives 1 free electron to the host's conduction band, or 2.6×10²¹ cm⁻³.", "undoped_gap_eV": 1.232, "gap_change_eV": -0.015, "conduction_edge": {"shift_eV": -0.024, "weight_kept_percent": 98, "on_the_dopant_percent": 4.1}, "valence_edge": {"shift_eV": -0.009, "weight_kept_percent": 77, "on_the_dopant_percent": 0.2, "split_between": [{"shift_eV": -0.589, "weight_percent": 8}, {"shift_eV": -0.009, "weight_percent": 77}]}, "free_electrons": {"with_the_dopant": {"fermi_level_above_the_conduction_edge_eV": 1.74, "fermi_level_above_the_valence_edge_eV": 2.957, "absorption_edge's_rise_eV": 1.949, "optical_mass_in_electron_masses": 0.583, "unscreened_plasma_energy_eV": 2.5}, "undoped_in_a_uniform_background": {"gap_change_eV": -0.057, "fermi_level_above_the_conduction_edge_eV": 1.785, "absorption_edge's_rise_eV": 1.954, "optical_mass_in_electron_masses": 0.583, "unscreened_plasma_energy_eV": 2.5}, "undoped_with_rigid_bands": {"fermi_level_above_the_conduction_edge_eV": 1.769, "absorption_edge's_rise_eV": 1.994, "optical_mass_in_electron_masses": 0.584, "optical_mass_by_axis": {"across c": 0.592, "along c": 0.57}, "unscreened_plasma_energy_eV": 2.5, "states_at_the_fermi_level_per_eV_cm3": 3.3e+21}, "rigid_bands'_change_with_spin_orbit_coupling": {"fermi_level's_depth_eV": 0.0, "optical_mass_percent": 0}}, "band_at_the_fermi_surface": {"slope_over_the_undoped_band's": 1.0, "with_only_the_seven_nearest_put_down_to_the_array": 1.0, "with_the_array's_own_slowing": 0.99, "weight_kept_percent": 97, "on_the_dopant_percent": 2.9, "mostly_in_its_shell": "s", "on_the_replaced_atom_when_undoped_percent": 2.6}, "scattering_potential_for_electrons_eV_ang3": 20.0}, "TASK, a meta-GGA made for band gaps": {"k_mesh": "6×6×6, shifted off Γ", "spin": "It was run without spin.", "outcome": "Each dopant gives 1 free electron to the host's conduction band, or 2.6×10²¹ cm⁻³.", "undoped_gap_eV": 2.068, "gap_change_eV": -0.103, "conduction_edge": {"shift_eV": -0.102, "weight_kept_percent": 98, "on_the_dopant_percent": 3.7}, "valence_edge": {"shift_eV": 0.001, "weight_kept_percent": 77, "on_the_dopant_percent": 0.1, "split_between": [{"shift_eV": -0.609, "weight_percent": 9}, {"shift_eV": 0.001, "weight_percent": 76}]}, "free_electrons": {"with_the_dopant": {"fermi_level_above_the_conduction_edge_eV": 1.697, "fermi_level_above_the_valence_edge_eV": 3.662, "absorption_edge's_rise_eV": 1.825, "optical_mass_in_electron_masses": 0.558, "unscreened_plasma_energy_eV": 2.56}, "undoped_in_a_uniform_background": {"gap_change_eV": -0.145, "fermi_level_above_the_conduction_edge_eV": 1.741, "absorption_edge's_rise_eV": 1.827, "optical_mass_in_electron_masses": 0.556, "unscreened_plasma_energy_eV": 2.56}, "undoped_with_rigid_bands": {"fermi_level_above_the_conduction_edge_eV": 1.711, "absorption_edge's_rise_eV": 1.943, "optical_mass_in_electron_masses": 0.559, "optical_mass_by_axis": {"across c": 0.567, "along c": 0.545}, "unscreened_plasma_energy_eV": 2.55, "states_at_the_fermi_level_per_eV_cm3": 3.2e+21}}, "band_at_the_fermi_surface": {"slope_over_the_undoped_band's": 1.0, "with_only_the_seven_nearest_put_down_to_the_array": 1.0, "with_the_array's_own_slowing": 0.99, "weight_kept_percent": 97, "on_the_dopant_percent": 2.8, "mostly_in_its_shell": "s", "on_the_replaced_atom_when_undoped_percent": 2.7}, "scattering_potential_for_electrons_eV_ang3": 28.0}, "LAK, a meta-GGA made for gaps and bonding": {"k_mesh": "6×6×6, shifted off Γ", "spin": "It was run without spin.", "outcome": "Each dopant gives 1 free electron to the host's conduction band, or 2.6×10²¹ cm⁻³.", "undoped_gap_eV": 1.464, "gap_change_eV": 0.002, "conduction_edge": {"shift_eV": -0.006, "weight_kept_percent": 98, "on_the_dopant_percent": 4.3}, "valence_edge": {"shift_eV": -0.008, "weight_kept_percent": 77, "on_the_dopant_percent": 0.1, "split_between": [{"shift_eV": -0.593, "weight_percent": 9}, {"shift_eV": -0.008, "weight_percent": 76}]}, "free_electrons": {"with_the_dopant": {"fermi_level_above_the_conduction_edge_eV": 1.705, "fermi_level_above_the_valence_edge_eV": 3.172, "absorption_edge's_rise_eV": 1.932, "optical_mass_in_electron_masses": 0.579, "unscreened_plasma_energy_eV": 2.51}, "undoped_in_a_uniform_background": {"gap_change_eV": -0.026, "fermi_level_above_the_conduction_edge_eV": 1.746, "absorption_edge's_rise_eV": 1.945, "optical_mass_in_electron_masses": 0.578, "unscreened_plasma_energy_eV": 2.51}, "undoped_with_rigid_bands": {"fermi_level_above_the_conduction_edge_eV": 1.737, "absorption_edge's_rise_eV": 1.962, "optical_mass_in_electron_masses": 0.579, "optical_mass_by_axis": {"across c": 0.585, "along c": 0.567}, "unscreened_plasma_energy_eV": 2.51, "states_at_the_fermi_level_per_eV_cm3": 3.3e+21}}, "band_at_the_fermi_surface": {"slope_over_the_undoped_band's": 1.0, "with_only_the_seven_nearest_put_down_to_the_array": 1.0, "with_the_array's_own_slowing": 0.99, "weight_kept_percent": 97, "on_the_dopant_percent": 3.2, "mostly_in_its_shell": "s", "on_the_replaced_atom_when_undoped_percent": 2.7}, "scattering_potential_for_electrons_eV_ang3": 22.0}, "agreement": "The methods agree on the number of free carriers. At the undoped lattice the gap narrows in HSE06, r²SCAN and TASK, and changes by no more than 0.01 eV in LAK. Against the rigid bands', the optical mass changes by no more than 8% in HSE06, r²SCAN, TASK and LAK."}, "run_times": ["PBEsol relaxation of a doped cell in VASP, 6 runs (72 atoms): 594 to 1,218 s each on 8 vCPUs (AMD EPYC).", "r²SCAN relaxation of a doped cell in VASP, 2 runs (72 atoms): 1,651 to 3,200 s each on 32 vCPUs (AMD EPYC).", "r²SCAN relaxation of a doped cell in VASP (32 atoms): 355 s on 16 vCPUs (Intel Xeon).", "r²SCAN bands of the doped cell in VASP (32 atoms): 487 s on 16 vCPUs (Intel Xeon).", "r²SCAN stress of the doped cell in VASP (32 atoms): 875 s on 16 vCPUs (Intel Xeon).", "r²SCAN stress of the undoped cell in VASP (32 atoms): 1,227 s on 16 vCPUs (AMD EPYC).", "r²SCAN bands of the undoped cell in VASP (32 atoms): 494 s on 16 vCPUs (AMD EPYC).", "r²SCAN bands of the undoped cell with carriers in a uniform background in VASP (32 atoms): 445 s on 16 vCPUs (AMD EPYC).", "TASK bands of the doped cell in VASP (32 atoms): 596 s on 16 vCPUs (Intel Xeon).", "TASK bands of the undoped cell in VASP (32 atoms): 482 s on 16 vCPUs (AMD EPYC).", "TASK bands of the undoped cell with carriers in a uniform background in VASP (32 atoms): 405 s on 16 vCPUs (Intel Xeon).", "LAK bands of the doped cell in VASP (32 atoms): 550 s on 16 vCPUs (AMD EPYC).", "LAK bands of the undoped cell in VASP (32 atoms): 256 s on 16 vCPUs (AMD EPYC).", "LAK bands of the undoped cell with carriers in a uniform background in VASP (32 atoms): 278 s on 16 vCPUs (AMD EPYC).", "HSE06 bands of the doped cell in VASP (32 atoms): 2,854 s on 32 vCPUs (Intel Xeon).", "HSE06 bands of the undoped cell in VASP (32 atoms): 2,194 s on 32 vCPUs (Intel Xeon).", "HSE06 bands of the undoped cell with carriers in a uniform background in VASP (32 atoms): 1,983 s on 32 vCPUs (AMD EPYC)."]}